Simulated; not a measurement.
{"molecule": "Zn(CH2Ph)Cl", "what": "The cross section and rate for the ionisation of (benzyl)chlorozinc by electrons, with its polarisability, in the gas", "formula": "C7H7ClZn", "ligands": {"CH2Ph": "benzyl"}, "about": "Each species is calculated as one molecule in vacuum, in its lowest form found. Molecules are chosen to fill series, and some have never been made.", "series": ["The ions of ZnClX, in the gas"], "method": {"structure": "The lowest form found of the neutral, a singlet, from starts that the learned potential OrbMol-v2 proposed. It was relaxed in ωB97X-D3(BJ), in PySCF.", "cross_section": "The binary-encounter-Bethe (BEB) model of Kim and Rudd (Phys. Rev. A 50, 3954), a formula with no fitted constant, on the binding and kinetic energies of Hartree–Fock orbitals from PySCF 2.15.1. Those are in def2-TZVP. The level with the largest share (99%) of the orbital that ωB97X-D3(BJ)'s ion lacks is moved to ωB97M-V's vertical ionisation energy, as is any that lies above that, and the others keep Hartree–Fock's energies, which are often too deep. The rates depend strongly on those levels, so they're rougher than the peak. It's the total over all the ions that a collision gives, but leaves out excitation followed by autoionisation. Orbitals of like energies are listed together. Atoms beyond Ne have that basis uncontracted, and SBKJC core potentials, after Huo and Kim (Chem. Phys. Lett. 319, 576). Ionisation from those cores is left out.", "on_G₀W₀'s_levels": "The same sum, on ωB97X-D3(BJ)'s orbitals in that basis, with their binding energies from PySCF's G₀W₀ (density-fitted, by analytic continuation), and with no level moved. Each estimates a band of the photoelectron spectrum, without spin–orbit coupling, though beyond about 20 eV a real band often breaks up into satellites. Levels that DFT puts deeper than 40 eV only keep DFT's energies, and are marked so. A level's make-up is Löwdin's, in the free atoms' orbitals.", "dipole_and_polarisability": "ωB97M-V without its VV10 term, in PySCF, with all electrons in x2c-TZVPPall and diffuse functions. The polarisability is the electronic part alone, from the dipole in small static fields."}, "checks_against_measurements": ["On 13 measured peak cross sections of main-group molecules (etchants, CO2 and halides of Si, Ga, Ge and Sn), BEB on Hartree–Fock's levels is off by a mean of 1.54 Å² (20.6%), and it misses the limits that were set beforehand (20% in values, 50% in their differences, and 85% of those with the right sign). Its mean signed error is -9.8%, and its largest is 3.71 Å². Its differences between related molecules are 38% off, and 10 of the 11 that are clearly not zero have the right sign. On those 13, BEB on G₀W₀'s levels is off by 22.7%, and misses the limits too. On 7 more (alcohols, oxides of nitrogen and C2H2), which are too few to judge, the two are off by 12.5% and 20.6%, or 16.1% and 19.5% with a rough value for SiMe4.", "The rates, and the cross sections away from the peak, aren't checked.", "On 240 measured photoelectron bands up to 20 eV, of 50 small closed-shell molecules with no metal (matched in order), G₀W₀ is off by a mean of 0.24 eV (1.6%) and at most 1.0 eV, which passes the limit of 3% that was set beforehand. On 58 measured first bands of closed shells, many with heavy atoms, G₀W₀ is off by a mean of 0.15 eV (1.3%) and at most 0.5 eV, which passes the limit of 3% that was set beforehand. Radicals' aren't checked.", "On 16 measured polarisabilities (of hydrides, halides, three metallocenes and OsO4), ωB97M-V is off by a mean of 0.31 Å³ (3.6%), which passes the limit of 6% that was set beforehand, as do its trends. It had no case like this one, so this counts as unchecked."], "vertical_ionisation_energy_eV": {"ωB97M-V": 8.48, "PBE0-D3(BJ)": 8.38, "r²SCAN-D4": 8.32, "B2GP-PLYP-D3(BJ)": 8.53}, "Hartree–Fock_orbitals_[binding_eV,kinetic_eV,electrons]": [[8.4, 30.2, 2, "moved to the ionisation energy"], [9.3, 27.8, 2], [11.9, 26.7, 6], [13.3, 35.9, 4], [13.5, 32.7, 2], [14.3, 28.6, 2], [14.7, 32.5, 2], [15.5, 34.6, 2], [15.9, 32.3, 2], [17.3, 35.9, 4], [18.8, 28.3, 2], [21.4, 96.6, 2], [22.2, 221.6, 2], [22.4, 188.6, 2], [22.5, 296.5, 6], [22.6, 146.9, 2], [25.2, 47.3, 2], [27.6, 42.1, 2], [28.4, 37.4, 2], [28.6, 24.5, 2], [31.4, 39.0, 2], [107.0, 151.2, 6], [159.3, 79.2, 2], [305.8, 435.9, 14]], "BEB_cross_section_Å²": {"10 eV": 0.439, "12 eV": 1.22, "15 eV": 3.4, "20 eV": 7.72, "30 eV": 13.9, "50 eV": 19.2, "70 eV": 20.4, "100 eV": 19.9, "200 eV": 16.0, "500 eV": 9.68, "1000 eV": 5.98}, "its_peak": {"eV": 75, "Å²": 20.4}, "BEB_rate_coefficient_for_Maxwellian_electrons_m³_per_s": {"kT = 2 eV": {"value": 7e-16, "with_the_methods'_highest_and_lowest_ionisation_energies": [6.9e-16, 7.4e-16]}, "kT = 3 eV": {"value": 4.9e-15, "with_the_methods'_highest_and_lowest_ionisation_energies": [4.9e-15, 5.1e-15]}, "kT = 5 eV": {"value": 2.9e-14, "with_the_methods'_highest_and_lowest_ionisation_energies": [2.9e-14, 3e-14]}, "kT = 10 eV": {"value": 1.4e-13, "with_the_methods'_highest_and_lowest_ionisation_energies": [1.4e-13, 1.5e-13]}}, "on_G₀W₀'s_levels": {"G₀W₀_levels_[binding_eV,kinetic_eV,electrons,make-up]": [[8.5, 32.4, 2, "89% C 2p"], [9.3, 29.9, 2, "98% C 2p"], [11.2, 30.1, 2, "74% C 2p"], [11.4, 30.0, 4, "97% Cl 3p"], [12.2, 38.5, 4, "72% C 2p, 24% H 1s"], [12.7, 39.9, 2, "57% Cl 3p"], [13.2, 34.6, 2, "80% C 2p"], [13.6, 37.0, 2, "63% C 2p, 32% H 1s"], [14.1, 38.4, 2, "78% C 2p"], [14.5, 33.4, 2, "72% C 2p, 25% H 1s"], [15.6, 40.9, 4, "64% C 2p, 22% H 1s"], [17.0, 83.0, 2, "46% C 2p, 23% H 1s"], [17.6, 224.6, 2, "72% Zn 3d"], [17.6, 274.6, 4, "90% Zn 3d"], [17.7, 305.1, 4, "100% Zn 3d"], [19.1, 44.8, 2, "50% C 2p, 27% C 2s"], [19.8, 39.0, 2, "52% C 2p, 29% C 2s"], [21.8, 42.5, 2, "48% C 2s, 29% C 2p"], [23.6, 42.8, 2, "59% C 2s, 27% C 2p"], [24.2, 39.9, 2, "59% C 2s, 25% C 2p"], [24.3, 19.5, 2, "87% Cl 3s"], [26.5, 39.6, 2, "73% C 2s"], [91.3, 150.5, 6, "100% Zn 3p", "DFT's"], [138.5, 78.8, 2, "99% Zn 3s", "DFT's"], [279.8, 435.4, 14, "99% C 1s", "DFT's"]], "BEB_cross_section_Å²": {"10 eV": 0.398, "12 eV": 1.33, "15 eV": 4.0, "20 eV": 8.88, "30 eV": 15.9, "50 eV": 21.7, "70 eV": 22.9, "100 eV": 22.3, "200 eV": 18.0, "500 eV": 10.9, "1000 eV": 6.71}, "its_peak": {"eV": 74, "Å²": 22.9}, "BEB_rate_coefficient_for_Maxwellian_electrons_m³_per_s": {"kT = 2 eV": 7.6e-16, "kT = 3 eV": 5.5e-15, "kT = 5 eV": 3.3e-14, "kT = 10 eV": 1.6e-13}, "agreement": "Its first level, at 8.54 eV, is 1% above ωB97M-V's vertical ionisation energy. Its peak is 12% above that on Hartree–Fock's levels, and its rate at kT = 3 eV is 12% above theirs."}, "in_ωB97M-V": {"dipole_moment_D": 2.35, "mean_polarisability_Å³": 18.2}, "atoms_in_ωB97X-D3(BJ)_Å": "Zn 0.000 0.000 0.000; C -2.973 -1.739 -1.073; C -3.409 -2.722 -1.962; C -2.862 -4.006 -1.919; C -1.877 -4.295 -0.973; C -1.442 -3.311 -0.084; C -1.983 -2.016 -0.117; C -1.487 -0.944 0.820; H -3.412 -0.737 -1.116; H -4.185 -2.482 -2.695; H -3.203 -4.776 -2.615; H -1.442 -5.298 -0.925; H -0.670 -3.552 0.654; H -2.282 -0.218 1.050; H -1.149 -1.375 1.775; Cl 1.607 1.001 -0.918", "run_times": ["ωB97X-D3(BJ) relaxations of a neutral species, with its vibrations, and its single points in four functionals and with spin–orbit coupling, and its ions at that structure, its Hartree–Fock orbitals and its dipole in small fields, in PySCF (16 atoms): 721 s on 8 vCPUs (AMD EPYC).", "ωB97X-D3(BJ) single points of a neutral and its cation, with the neutral's Hartree–Fock orbitals and G0W0 levels, in PySCF (16 atoms): 295 s on 8 vCPUs (AMD EPYC)."]}